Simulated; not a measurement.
{"formula": "MnAu2F8", "space_group": "P-1", "property": "altermagnetism and spin splitting", "method": {"name": "r²SCAN+U+rVV10 (U = 1.7 eV on Mn)", "program": "dft", "known_error": "Its classing of a given order agreed with a second analysis for all 137 antiferromagnets in our tests, so it is as sure as the calculated order and structure."}, "notes": ["These values belong to the calculated collinear order, which may well not be the real one, and another order would have others.", "The values leave out spin–orbit coupling.", "The remaining notes are on the crystal's structure and ground state.", "A non-collinear magnetic order, of which none was calculated, may be lower.", "In our tests on five chlorides and bromides, the gap in r²SCAN with a U was up to 1.5 eV too narrow. We have tested no fluoride, whose gap may be several eV too narrow.", "r²SCAN+U+rVV10 can choose the wrong magnetic order, or give one to a crystal that really has none."], "values": {"is_altermagnet": false, "largest_spin_moment_within_a_sphere_μB": 3.16}, "structure": {"cell": {"a": 4.613, "b": 6.176, "c": 6.18, "alpha": 91.98, "beta": 77.57, "gamma": 64.7}, "sites": [["Mn", "1a", 0, 0, 0], ["Au", "2i", 0.4496, 0.3268, 0.6813], ["F", "2i", -0.0163, 0.7945, 0.7981], ["F", "2i", 0.2246, 0.1116, 0.729], ["F", "2i", 0.3265, 0.4519, 0.3971], ["F", "2i", 0.4201, 0.7507, 0.0311]], "relaxed_in": "r²SCAN+U+rVV10 (U = 1.7 eV on Mn)", "starting_structure": "a calculated one from the Alexandria database"}, "ground_state": {"method": "r²SCAN+U+rVV10", "program": "dft", "energy_above_hull_meV_per_atom": 78, "magnetic_order": "antiferromagnetic"}, "notes_on_the_results": {"notes": ["In the calculated order, spins are parallel out to 4.61 Å, and opposed in all of the Mn–Mn pairs at 5.92 Å and in all at 6.18 Å. The real crystal's pattern can be another.", "It isn't an altermagnet, since a translation takes one spin's atoms to the other's, which makes the two spins' bands the same at every k-point. None of the orders that were searched is one.", "The remaining notes are on the crystal's structure and ground state.", "Another structure of this formula, one built by analogy with a form of NiAu₂F₈, in space group P2_1/c, lies 58 meV per atom below the crystal."]}}